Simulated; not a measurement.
{"formula": "Ac2MnSnS6", "space_group": "P2_1/c", "property": "magnetic ground state among collinear orders", "method": {"name": "r²SCAN", "program": "dft", "known_error": "On insulators without a U in our tests, it told rightly whether a magnet has a net moment or is an antiferromagnet in 124 of 135, missed measured ordered moments by 0.4 μB on average, and gave an order to 9 of 22 that really have none."}, "notes": ["The moments are spins alone, and a site's is that within a sphere whose radius is about 0.4 of its atom's shortest bond.", "The values with spin–orbit coupling rest on a further run, with no atom moved and the spins started along c. All the others leave it out."], "caution": "Some of these results are doubtful; see the notes after them.", "structure": {"cell": {"a": 6.702, "b": 7.315, "c": 11.77, "beta": 124.5}, "sites": [["Mn", "2a", 0, 0, 0], ["Ac", "4e", 0.2195, 0.0929, 0.7506], ["Sn", "2d", 0.5, 0, 0.5], ["S", "4e", 0.1376, 0.1885, 0.451], ["S", "4e", 0.263, 0.6906, 0.4527], ["S", "4e", 0.3461, 0.0149, 0.2473]], "relaxed_in": "r²SCAN", "starting_structure": "a calculated one from the Alexandria database"}, "values": {"magnetic_order": "antiferromagnetic", "kind_of_order_is_decided_in_this_method": true, "net_moment_μB_per_formula_unit": 0.0, "site_moments_μB": {"Mn": [4.21, -4.21]}, "with_spin_orbit": {"sizes_of_spin_moments_μB": {"Mn": 4.21}}, "without_it_on_the_same_k_points": {"sizes_of_spin_moments_μB": {"Mn": 4.21}}, "list_of_orders": [{"order": "the ground state's order (spins opposed in none of the Mn–Mn pairs at 6.70 Å, all at 6.94 Å and none at 7.32 Å)", "energy_meV_per_magnetic_atom": -50}, {"order": "spins opposed in all of the Mn–Mn pairs at 6.70 Å, half at 6.94 Å and all at 7.32 Å", "energy_meV_per_magnetic_atom": -42}, {"order": "spins opposed in none of the Mn–Mn pairs at 6.70 Å, half at 6.94 Å and all at 7.32 Å", "energy_meV_per_magnetic_atom": -33}, {"order": "spins opposed in all of the Mn–Mn pairs at 6.70 Å, half at 6.94 Å and none at 7.32 Å", "energy_meV_per_magnetic_atom": -31}, {"order": "parallel spins", "energy_meV_per_magnetic_atom": 0}]}, "ground_state": {"method": "r²SCAN", "program": "dft", "energy_above_hull_meV_per_atom": 2}, "notes_on_the_results": {"notes": ["By their coarse meshes of k-points, the list's energies can be several meV off.", "Spins are parallel out to 6.70 Å, and opposed in all of the Mn–Mn pairs at 6.93 Å and in all at 6.95 Å. The spins form alternating (001) layers, 4.8 Å apart. With its spins parallel, the net moment is 5.00 μB per formula unit, which counts the spin outside the spheres too.", "This is the lowest state found from eight collinear starts. The list's distances and energies, per Mn, are from rougher runs with fewer k-points, on the structure relaxed from parallel spins. With the two compared states relaxed and with the full k-points, this state lies 53 meV per Mn below parallel spins. The list leaves out further states, from −26 up.", "Without a U, the gap in r²SCAN of a compound with moments on an open d shell can be several times too narrow."]}}